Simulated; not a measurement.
{"formula": "CaIr2Al2", "space_group": "P4/mbm", "property": "plasma frequency and Fermi velocity", "method": {"name": "r²SCAN", "program": "The DFT code and BoltzTraP2 26.3.1", "known_error": "In our tests on 28 metals, its plasma frequencies missed the measured ones by 13% in the median and were mostly too high, most of all in the magnets Fe and FeSn, at 1.7 and 2.6 times the measured."}, "notes": ["BoltzTraP2 interpolated the bands from 140 irreducible k-points. The sums over the Fermi surface are at 300 K, without spin–orbit coupling. The plasma frequency is Drude's, unscreened. All electrons are taken to have one mean free path λ, which isn't calculated. Correlations that make electrons heavier are left out."], "caution": "The crystal's structure or ground state is in some doubt; see the notes after the results.", "values": {"plasma_frequency_eV": 4.79, "rms_fermi_velocity_1e5_m_per_s": 7.14, "resistivity_times_mean_free_path_1e-16_ohm_m2": 16.0, "lowest_plasma_frequency_eV": 4.3, "highest_plasma_frequency_eV": 5.02, "resistivity_times_mean_free_path_along_best_axis_1e-16_ohm_m2": 15.4, "resistivity_times_mean_free_path_along_worst_axis_1e-16_ohm_m2": 17.5}, "structure": {"cell": {"a": 7.481, "c": 2.866}, "sites": [["Ca", "2a", 0, 0, 0], ["Ir", "4h", 0.1638, 0.6638, 0.5], ["Al", "4g", 0.3716, 0.8716, 0]], "relaxed_in": "r²SCAN", "starting_structure": "a calculated one from the Alexandria database"}, "ground_state": {"method": "r²SCAN", "program": "dft", "energy_above_hull_meV_per_atom": 45, "magnetic_order": "none"}, "notes_on_the_results": {"notes": ["The plasma frequency is 5.02 eV in the ab plane and 4.30 along c, with a root mean square of 4.79. On their own k-mesh, these sums have 0.28 states per eV and atom at the Fermi level.", "The resistivity times λ is 15.4 × 10⁻¹⁶ Ω m² in the ab plane and 17.5 along c, with a harmonic mean of 16.0.", "The remaining notes are on the crystal's structure and ground state.", "Another structure of this formula, one from OQMD in space group P4/nmm, lies 14 meV per atom below the crystal."]}, "run_times": {"this_property": ["r²SCAN single point with band energies (10 atoms, 288 k-points, bands at 60 k-points): 24 s on 4 vCPUs (Intel Xeon).", "r²SCAN single point with band energies, 2 runs (10 atoms, 288 k-points): 13 s (bands at 140 k-points) and 14 s (bands at 320 k-points) on 16 vCPUs (Intel Xeon).", "BoltzTraP2, band interpolation and Boltzmann transport, 2 runs (10 atoms, 6 bands): 7 s (140 irreducible k-points) and 8 s (60 irreducible k-points) on 4 vCPUs (AMD EPYC).", "Together these used 9.8 vCPU-minutes."]}}